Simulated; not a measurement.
{"film": "amorphous Si₄O₅N₂", "guest": "Ti", "charge": "+1", "method": "Plane-wave PAW DFT in our DFT code, at Γ, in fixed periodic cells with one added atom of the guest. Many starts were proposed by a learned potential, and r²SCAN found every structure here, with a cutoff of 330 eV, coarse grids and a held total spin. Energies are single points at those structures, with a free spin and the program's search for lower electronic states, in r²SCAN, r²SCAN+rVV10 and PBEsol at 570 eV, and in HSE06 and DD-PBE0 at 510 eV. (The cutoffs are smooth, and the program's warnings quote their upper ends, 10% higher.) Another method may prefer another site, spin or path than r²SCAN's. DD-PBE0 is PBE0 with 1/ε∞ of exact exchange, here 0.39. A full shell with a wide gap was tested for a magnetic state only in r²SCAN. There is no spin–orbit coupling, and no thermal or zero-point term. A cell's highest filled and lowest empty Kohn–Sham levels are given where they lie at the guest, shifted for its images, which can put them outside the gap.", "cells": "The film is modelled by 6 periodic cells, with no surface, which were chosen from 32 for a low energy, a wide gap and few dangling bonds. First learned NEP potentials quenched them from the melt at a median rate of about 4 K/ps and a chosen density, with springs against gas molecules, and the learned PET-MAD-S 1.6 annealed those. r²SCAN, in an earlier build of our DFT code, then aged each by keeping whichever of over 100 local disturbances lowered it, and r²SCAN+rVV10 relaxed it to zero stress. This record uses 2 of them.", "check_against_measurements": "This film and charge haven't been checked. In the method's main check, which it missed, singly charged ions' barriers in SiO₂ and As₂Se₃ were about a quarter too low. Six looser comparisons were from 56% too low to 31% too high, and four disputed or doubtful measurements were missed by factors of 2 to 9.", "known_errors": "Cells' barriers scatter by a median 21% of their mean. A missed chain leaves a barrier too high, and a missed site too low. Searched twice as hard from another seed, 11 barriers under 2.8 eV moved by a mean of 7% (37% at worst). Higher ones are usually too high: 11 moved by a mean of 12% (39% at worst), mostly downwards. The RPA, at r²SCAN's structures, differed from 113 full shells' barriers by a mean of 4%, and VASP's r²SCAN from 14 barriers by 1%. In cells four times as large, 9 barriers at charge +1 moved by a mean of 1.4%, and 3 other saddles weren't found again. Real films have rarer and deeper traps, and other defects, than a few small cells do.", "film_alone": {"atoms_in_a_cell": {"N": 20, "O": 50, "Si": 40}, "density_g_per_cm3": 2.5, "r²SCAN_permittivity_at_Γ_as_a_median_of_three_cells": {"static": 4.71, "optical": 2.55}, "gap_at_Γ_eV": {"r²SCAN": 4.7, "r²SCAN+rVV10": 4.6, "PBEsol": 4.09, "HSE06": 5.65, "DD-PBE0": 7.7}}, "definitions": "A cell's barrier is the highest top on the lowest chain of hops found that takes the guest from its lowest site to a site at least 10 Å away, and counts from the lowest site. The search, in r²SCAN, pulled the guest from the low sites in many directions, ran elastic bands between some of them, converged the saddles that mattered, and relaxed to both sides of each. The other methods were run only at the first site and r²SCAN's one or two highest tops, so they can miss their own highest. It's that atom's own barrier, with no field and no other defect. The charge is the whole cell's, and the barrier has no correction for its images. The film's strain energy is that of its atoms as they stand, with the guest taken away, over the untouched film. Its lasting change compares the last site with the first, each emptied and relaxed. Two of the film's atoms count as bonded up to 0.33 Å over their covalent radii's sum, unless both are Si, Ge, B or P and they share two or more N, O or C neighbours. A bond is listed as broken or made only if their distance also changes by over 0.5 Å, and a metal's contacts with metals, Si or Ge aren't listed.", "this_charge's_mean_energy_over_the_stablest_at_mid-gap_eV": {"r²SCAN": 0.55, "HSE06": 0.26}, "mean_barrier_eV": {"r²SCAN": 2.58, "r²SCAN+rVV10": 2.6, "PBEsol": 2.82, "HSE06": 2.6, "DD-PBE0": 2.47}, "methods_spread_percent_of_r²SCAN's": 14, "methods_agree_on_the_cells'_order": true, "rates": {"about": "log₁₀ of the rate a second of such a move, from each method's mean barrier, with an assumed prefactor of 10¹³ a second, no field, and the film and the charge unchanged. An error of 0.2 eV is 1.5 powers of ten at 400 °C.", "100 °C": {"r²SCAN": -21.8, "r²SCAN+rVV10": -22.1, "PBEsol": -25.1, "HSE06": -22.1, "DD-PBE0": -20.4, "r²SCAN's_slowest_and_fastest_cells": [-24.1, -19.6]}, "400 °C": {"r²SCAN": -6.3, "r²SCAN+rVV10": -6.5, "PBEsol": -8.1, "HSE06": -6.5, "DD-PBE0": -5.5, "r²SCAN's_slowest_and_fastest_cells": [-7.5, -5.1]}}, "by_cell": {"cell 1": {"search": "11 paths that a learned potential proposed, 270 pulls (47 of them drawing together atoms of the film that had lost a bond) and 19 bands met 176 sites and 54 converged saddles, in 13,210 force calls, of which the last 4,676 gained little or nothing.", "barrier_eV": {"r²SCAN": 2.42, "r²SCAN+rVV10": 2.44, "PBEsol": 2.59, "HSE06": 2.46, "DD-PBE0": 2.31}, "r²SCAN": {"lowest_site": {"film's_bonds_changed": {"broken": {"Si–N": 1, "Si–O": 1}, "made": {"Si–O": 1}}, "neighbours_Å": "O 1.82, N 2.01, O 2.05, O 2.15, O 2.23, O 2.56", "guest's_Bader_charge_e": 1.9, "cell's_moment_μB": 1.0, "guest's_Hirshfeld_moment_μB": 0.86, "highest_filled_level": {"over_the_film's_valence_edge_eV": 1.56, "share_on_the_guest": 0.79}, "lowest_empty_level": {"over_the_film's_valence_edge_eV": 3.08, "share_on_the_guest": 0.71}, "film's_strain_energy_eV": 7.72, "atoms_within_3.6_Å_of_the_guest_xyz": "O 0.25 -1.01 -1.49; N 1.20 -0.24 1.59; O 1.21 1.61 -0.34; O -1.17 -0.86 1.59; O -1.09 1.42 -1.32; O -2.37 -0.64 -0.75; Si 0.00 -0.32 2.74; Si 0.12 2.54 -1.09; Si 1.76 -1.63 -1.57; Si -2.63 -0.88 0.84; Si 2.73 -0.39 0.94; N 2.76 -0.48 -0.79; Si -2.36 0.51 -1.91; Si 2.94 1.29 -1.02; O -0.72 1.07 3.22; O 1.82 -2.93 -0.59"}, "highest_top": {"distance_from_the_lowest_site_Å": 7.7, "film's_bonds_changed_since_then": {"broken": {"Si–O": 1}, "made": {"Si–N": 1, "Si–O": 1}}, "neighbours_Å": "O 2.15, O 2.19, O 2.25, O 2.29, O 2.41, N 2.46, Si 2.53", "guest's_Bader_charge_e": 1.15, "cell's_moment_μB": 3.0, "guest's_Hirshfeld_moment_μB": 2.2, "highest_filled_level": {"over_the_film's_valence_edge_eV": 3.04, "share_on_the_guest": 0.76}, "film's_strain_energy_eV": 1.53, "atoms_within_3.6_Å_of_the_guest_xyz": "O 0.64 -1.63 1.25; O -1.37 -0.37 1.68; O -1.40 1.26 -1.22; O 1.01 1.68 -1.19; O -0.33 2.13 1.07; N 0.06 -0.55 -2.40; Si -0.12 1.13 -2.26; Si -1.63 2.25 0.06; Si 1.67 -1.32 -1.94; Si -0.50 -1.54 2.42; O 1.73 -2.60 -0.88; Si -2.92 0.22 1.53; Si 1.61 -2.85 0.70; O -2.87 1.68 0.87; O 2.81 -0.18 -1.99; Si 2.16 2.75 -0.77"}, "hops": [{"top_eV": 1.93, "neighbours_at_the_top_Å": "O 1.86, N 2.02, O 2.12, O 2.18, N 2.27, O 2.58, O 2.73", "next_site_eV": 0.38, "neighbours_there_Å": "O 1.83, O 2.06, O 2.13, N 2.13, N 2.31, O 2.42, O 2.85", "guest_moves_Å": 0.3, "film's_largest_move_Å": 3.2, "lesser_sites_passed": 1}, {"top_eV": 1.21, "neighbours_at_the_top_Å": "O 1.80, N 1.93, O 2.12, O 2.21, O 2.52, N 2.77", "next_site_eV": 0.85, "neighbours_there_Å": "O 1.86, N 1.97, O 2.06, O 2.19, O 2.42", "guest_moves_Å": 2.5, "film's_largest_move_Å": 1.2, "lesser_sites_passed": 1}, {"top_eV": 1.58, "neighbours_at_the_top_Å": "O 1.86, N 1.92, O 2.06, N 2.57, Si 3.19", "next_site_eV": 0.4, "neighbours_there_Å": "N 2.02, O 2.21, O 2.21, Si 2.50, N 2.90", "guest_moves_Å": 0.8, "film's_largest_move_Å": 2.4, "lesser_sites_passed": 3}, {"top_eV": 2.42, "top_is": "the highest point of a pull or a band, as no saddle converged", "neighbours_at_the_top_Å": "O 2.15, O 2.19, O 2.25, O 2.29, O 2.41, N 2.46, Si 2.53", "next_site_eV": 1.79, "neighbours_there_Å": "O 2.11, O 2.19, O 2.20, O 2.21, O 2.42", "guest_moves_Å": 5.6, "film's_largest_move_Å": 0.6, "lesser_sites_passed": 6}, {"top_eV": 1.94, "top_is": "the highest point of a pull or a band, as no saddle converged", "neighbours_at_the_top_Å": "O 2.13, O 2.21, O 2.26, O 2.61", "next_site_eV": 1.43, "neighbours_there_Å": "O 2.23, O 2.25, O 2.38, N 2.68", "guest_moves_Å": 3.4, "film's_largest_move_Å": 0.2, "lesser_sites_passed": 2}], "film's_bonds_changed_at_the_end": {"broken": {"Si–O": 1}, "made": {"Si–N": 1, "Si–O": 1}}, "lasting_change_in_the_film_eV": -1.53}}, "cell 2": {"search": "10 paths that a learned potential proposed, 316 pulls (85 of them drawing together atoms of the film that had lost a bond) and 13 bands met 158 sites and 45 converged saddles, in 11,897 force calls, of which the last 3,803 gained little or nothing.", "barrier_eV": {"r²SCAN": 2.74, "r²SCAN+rVV10": 2.76, "PBEsol": 3.06, "HSE06": 2.74, "DD-PBE0": 2.62}, "r²SCAN": {"lowest_site": {"film's_bonds_changed": {"broken": {"Si–N": 3, "Si–O": 1}, "made": {"Si–O": 2, "Si–Si": 1}}, "neighbours_Å": "N 1.95, N 2.08, N 2.21, N 2.22, O 2.22", "guest's_Bader_charge_e": 1.9, "cell's_moment_μB": 1.0, "guest's_Hirshfeld_moment_μB": 0.89, "highest_filled_level": {"over_the_film's_valence_edge_eV": 0.71, "share_on_the_guest": 0.81}, "lowest_empty_level": {"over_the_film's_valence_edge_eV": 1.89, "share_on_the_guest": 0.78}, "film's_strain_energy_eV": 7.31, "atoms_within_3.6_Å_of_the_guest_xyz": "N 0.96 -1.69 -0.18; N -2.05 -0.17 -0.31; N -0.03 1.36 -1.74; N 1.75 1.28 0.50; O -0.28 -0.96 1.99; Si 1.28 2.18 -0.82; Si 0.91 -2.06 1.50; Si -0.16 0.50 -3.22; Si -2.70 -0.40 -1.85; O 1.01 -0.61 -3.09; Si -3.25 -0.04 0.91; N 0.03 3.37 -0.43; Si -0.99 2.84 -1.65; Si -1.32 -0.49 3.19; O -1.70 -0.07 -3.08; Si 1.69 -2.80 -1.31"}, "highest_top": {"distance_from_the_lowest_site_Å": 6.1, "film's_bonds_changed_since_then": {"broken": {"Si–O": 1, "Si–Si": 1}, "made": {"Si–N": 2}}, "neighbours_Å": "O 1.99, N 2.11, O 2.15, O 2.34, Si 2.51, N 2.75", "guest's_Bader_charge_e": 1.63, "cell's_moment_μB": 3.0, "guest's_Hirshfeld_moment_μB": 1.59, "highest_filled_level": {"over_the_film's_valence_edge_eV": 0.1, "share_on_the_guest": 0.6}, "lowest_empty_level": {"over_the_film's_valence_edge_eV": 1.57, "share_on_the_guest": 0.83}, "film's_strain_energy_eV": 4.28, "atoms_within_3.6_Å_of_the_guest_xyz": "O -0.32 -1.94 0.29; N -0.24 2.07 -0.36; O -1.93 0.28 -0.91; O -1.64 -0.36 1.63; Si 1.46 1.99 0.49; N 2.38 0.67 1.19; Si -1.72 -1.92 1.11; Si -1.63 1.83 -1.38; O 1.49 -2.40 -1.38; Si 0.22 -3.21 -0.73; O 0.81 -0.44 3.22; Si -3.14 -0.87 -1.11; O 1.52 -0.50 -3.07; N 0.79 3.00 1.67; Si -0.61 3.39 0.74; O -2.95 -1.97 0.09; Si 2.33 -0.17 2.70"}, "hops": [{"top_eV": 1.95, "neighbours_at_the_top_Å": "N 1.71, N 2.11, O 2.17, O 2.24, Si 2.46", "next_site_eV": 1.01, "neighbours_there_Å": "N 1.89, N 1.93, O 2.08, O 2.08, Si 2.42", "guest_moves_Å": 2.0, "film's_largest_move_Å": 2.0, "lesser_sites_passed": 5}, {"top_eV": 2.26, "neighbours_at_the_top_Å": "O 1.77, N 1.95, O 2.04, N 2.38, Si 2.44", "next_site_eV": 0.3, "neighbours_there_Å": "N 2.02, O 2.04, O 2.23, Si 2.38, O 2.43", "guest_moves_Å": 2.6, "film's_largest_move_Å": 2.0, "lesser_sites_passed": 3}, {"top_eV": 1.01, "top_is": "the highest point of a pull or a band, as no saddle converged", "neighbours_at_the_top_Å": "O 1.98, N 1.99, O 2.25, O 2.85, Si 2.94", "next_site_eV": 0.17, "neighbours_there_Å": "N 2.07, O 2.10, O 2.15, O 2.37, O 2.58, Si 2.70", "guest_moves_Å": 0.9, "film's_largest_move_Å": 1.6, "lesser_sites_passed": 1}, {"top_eV": 2.46, "neighbours_at_the_top_Å": "O 2.11, O 2.12, O 2.12, O 2.44, O 2.61, O 2.82", "next_site_eV": 1.66, "neighbours_there_Å": "O 2.16, O 2.21, O 2.35, O 2.35, N 2.43, O 2.47", "guest_moves_Å": 4.5, "film's_largest_move_Å": 0.4, "lesser_sites_passed": 4}, {"top_eV": 2.74, "neighbours_at_the_top_Å": "O 1.99, N 2.11, O 2.15, O 2.34, Si 2.51, N 2.75", "next_site_eV": 1.25, "neighbours_there_Å": "O 2.02, N 2.04, O 2.09, O 2.13, O 2.41, N 2.42", "guest_moves_Å": 4.7, "film's_largest_move_Å": 0.4, "lesser_sites_passed": 2}, {"top_eV": 2.72, "neighbours_at_the_top_Å": "O 2.28, O 2.30, N 2.30, N 2.35, N 2.44, Si 2.61, N 2.72, O 2.79", "next_site_eV": 2.17, "neighbours_there_Å": "O 2.15, N 2.24, N 2.30, O 2.31, O 2.40, N 2.71", "guest_moves_Å": 3.2, "film's_largest_move_Å": 0.4, "lesser_sites_passed": 2}], "film's_bonds_changed_at_the_end": {"broken": {"Si–O": 1, "Si–Si": 1}, "made": {"Si–N": 2}}, "lasting_change_in_the_film_eV": -0.92}}}, "doubts": ["Some of these results are doubtful; see the notes after them."], "notes_on_the_results": {"doubts": ["At the highest top in cell 1, the state in r²SCAN, r²SCAN+rVV10, HSE06 and DD-PBE0 has a moment of about 3 μB, but the structure was found with 1.", "At the highest top in cell 1, the program questions the state or energy in r²SCAN and r²SCAN+rVV10 (changed_orbitals).", "The highest top in cell 1 is the highest point of a pull or a band, as no saddle converged, so it's rough.", "At the highest top in cell 2, the state in r²SCAN, r²SCAN+rVV10, PBEsol, HSE06 and DD-PBE0 has a moment of about 3 μB, but the structure was found with 1."]}, "run_times": ["further relaxations at one charge, in r²SCAN at the searches' cutoff, in our DFT code, 2 runs (111 atoms): 203 to 266 s each on one H100.", "a stretch of the search for hops, in r²SCAN at the searches' cutoff, in our DFT code, 4 runs (111 atoms): 944 to 2,959 s each on one H100.", "searches for saddles and their ends with a learned potential, and not DFT, 4 runs (111 atoms): 557 to 678 s each on one shared H100.", "saddles from proposed paths, in r²SCAN at the searches' cutoff, in our DFT code, 2 runs (111 atoms): 594 to 737 s each on one H100.", "bands that could complete a lower chain, in r²SCAN at the searches' cutoff, in our DFT code, 2 runs (111 atoms): 78 to 393 s each on one H100.", "single points in r²SCAN, with the search for lower states, in our DFT code, 8 runs (110 to 111 atoms): 50 to 1,030 s each on 8 vCPUs (AMD EPYC 9755).", "single points in r²SCAN, then r²SCAN+rVV10, then PBEsol, with the search for lower states, in our DFT code, 5 runs (111 atoms): 173 to 348 s each on 8 vCPUs (AMD EPYC 9755).", "single points in HSE06, then DD-PBE0, with the search for lower states, in our DFT code, 5 runs (111 atoms): 32 to 40 s each on one H100.", "relaxations of the film with the guest taken out, in r²SCAN at the searches' cutoff, in our DFT code, 2 runs (110 atoms): 324 to 385 s each on 4 vCPUs (AMD EPYC 9755)."]}